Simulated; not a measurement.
{"formula": "HfO2", "crystal": "monoclinic HfO2", "space_group": "P2_1/c", "property": "how much a point defect lowers the lattice thermal conductivity", "of": {"defect": "Au on Hf's site", "site": "4e (0.2237, 0.0417, 0.2922)", "charge": -3, "unpaired_electrons": 0, "guest's_distance_from_that_site_in_r²SCAN_Å": 1.19, "masses_amu": {"Au": 197.0, "Hf": 178.5}, "1e20_per_cm3_as_percent_of_the_atoms": 0.11}, "series": ["Defects on Hf's site in monoclinic HfO2, at a charge of −3, as scatterers of heat", "Au on Hf's site in monoclinic HfO2, at each charge, as a scatterer of heat", "Au on Hf's site in different crystals, at a charge of −3, as a scatterer of heat"], "method": {"programs": "VASP 6.6.1 for the forces, phono3py 4.13 for three-phonon scattering and the Boltzmann equation, FourPhonon 1.3 for four-phonon scattering, and our own scripts for the sum over the three lowest branches, isotope scattering (by Tamura's formula), relaxations, force constants and T-matrix", "steps": ["The defect's spin and starting structure were taken from a separate search of ours in VASP, among several structures. By that search's energies in r²SCAN, set against HSE06's band edges, this is its stable charge for Fermi levels from 3.49 to 4.69 eV above the valence-band top, in a gap of 5.68 eV.", "It was relaxed in r²SCAN in supercells of 72 and 144 sites, and from r²SCAN's structure in HSE06 and in PBEsol in 72, each at that method's own lattice constants, in a uniform background charge. Its distances and stretching constants are given for the large supercell in r²SCAN, and for the small one in the other two.", "In each of those, force constants were calculated for the guest and its first neighbours, and for any far-moved or spin-bearing atoms and their neighbours, by moves of ±0.02 Å, with symmetry used for equivalent atoms. In r²SCAN's small supercell that was done for the nearest 19 atoms, out to about the second neighbours, and every method takes the outer ones' part from there. HSE06 and PBEsol take the change from the small supercell to the large one from r²SCAN. Further out, to about 9 Å, the change in the force constants comes from the defect's strain and the pure crystal's third-order constants.", "Each phonon's rate of scattering is the T-matrix's, which holds to all orders for one defect in an endless crystal (after Mingo and others, 2010). It's averaged over the defect's orientations, multiplied by the concentration, and added to the phonon's other rates. A rate that is given for a frequency is a weighted mean over the phonons within about 12% of it, each scaled to it as the fourth power (or within about 20% and as the square, for the pure crystal's). So near a sharp resonance it can be far from the rate at that very frequency. Mass and bonds interfere, so their separate parts don't add up to the whole. A resonance here is a frequency at which one scattering channel's phase shift rises through an odd multiple of π/2, where that channel scatters as strongly as it can. It may be sharp or very broad, and is counted only if the shift goes on by at least 0.1π before it falls back. The shifts are found with the crystal's spectrum smoothed over about 0.2% of its highest frequency, so a resonance that needs a sharper feature of that spectrum, such as a flat band's edge, isn't counted. In 200 tests on coarser grids of frequencies and wavevectors, 96% gave the same result within 3%. In the others the lowest resonance moved by up to 60%, or was found on only one grid.", "The pure crystal was relaxed in each method, at 0 K and with no thermal expansion. HSE06's was relaxed in r²SCAN with the hybrid's change in the forces and stress added, as found in a supercell of 72 atoms.", "Its harmonic force constants come from moving each atom by ±0.02 Å, in r²SCAN in a supercell of 144 atoms. HSE06's and PBEsol's are those, plus the method's own difference from r²SCAN in 72 atoms. Each supercell has one k-point, away from Γ, and a cutoff of 420 eV. The dipoles' long-range part has VASP's Born charges in PBEsol, and the electronic permittivity in r²SCAN from our DFT code. It's multiplied by 1.03 in HSE06 and 0.92 in PBEsol, as fitted to their distant force constants.", "Its third- and fourth-order constants were fitted to the forces in small, randomly shaken supercells, in r²SCAN and in PBEsol. HSE06 has no fit of its own. It takes r²SCAN's, with the third order multiplied by 1.02, the ratio of the two methods' cubic forces in one shaken supercell.", "The conductivity is the lattice's alone, with three-phonon, four-phonon and natural isotope scattering, and is a mean over directions unless one is named. Relaxation times were summed over a mesh of 2,197 wavevectors, except in the three lowest branches, which our own script summed over 6,000 distinct ones that crowd towards Γ. There the three- and four-phonon rates are interpolated, with the three-phonon ones near Γ calculated on meshes two and four times as fine. For longer waves than were calculated, both are taken to fall as the square of the frequency. What the full solution of the Boltzmann equation adds to the relaxation times' result was taken from a mesh of 125 wavevectors, and the tunnelling between branches was added."], "known_error": "This method missed our pass mark against measurements at 300 K. For 11 impurities that give few free carriers, r²SCAN's added thermal resistivity is typically off by a factor of 1.6, either way, where the mark was 1.5. The worst three are off by 2.5 to 3, and the conductivity itself typically by 22%. Of 21 pairs of their samples that differ clearly, 15 are in the right order. A twelfth impurity gave no result. No oxide is in that check. It's much worse for dopants that give free carriers. For five in Si, 3C-SiC and GaN, the measured added resistivity is typically four times r²SCAN's, and can be far more, probably because the carriers' own scattering is left out. So these values aren't those of a crystal with that many free carriers. The change in the force constants is cut off beyond the nearest atoms, in every method alike. Against r²SCAN's own forces for a frozen sound wave, on ten dopants, that put the bonds' part of the scattering off by about 10% in the middle of the acoustic band, and by a typical factor of 1.5 (2.7 at worst) at the lowest frequencies tested, either way. Against published calculations of 12 defects, r²SCAN's added resistivity is within 40% for nine. For three shallow dopants it's about two to four times smaller than theirs, which we haven't explained."}, "results": {"r²SCAN": {"mean_conductivity_at_300_K_without_free_carriers_W_per_m_K": {"pure": 13.1, "1e17 per cm³": 13.1, "1e18 per cm³": 12.9, "1e19 per cm³": 12.0, "1e20 per cm³": 8.2, "1e21 per cm³": 3.74}, "defects_per_cm3_that_lower_it_by": {"a tenth": 1.3e+19, "half": 2.1e+20}, "with_1e20_defects_per_cm3": {"fall_at_300_K_percent": 37, "added_thermal_resistivity_at_300_K_m_K_per_kW": 46, "conductivity_at_300_K_with_part_of_the_scattering_W_per_m_K": {"the change of mass alone": 13.1, "the change of the bonds alone": 8.25}, "other_conductivities_W_per_m_K": {"along a, at 300 K": {"pure": 13.1, "with_defects": 8.22}, "along b, at 300 K": {"pure": 14.9, "with_defects": 9.2}, "across a and b, at 300 K": {"pure": 11.2, "with_defects": 7.17}, "at 200 K": {"pure": 21.7, "with_defects": 10.9}, "at 400 K": {"pure": 9.51, "with_defects": 6.68}, "at 600 K": {"pure": 6.32, "with_defects": 4.99}, "with boundaries that limit free paths to 20 nm, at 300 K": {"pure": 5.41, "with_defects": 4.04}, "with boundaries that limit free paths to 100 nm, at 300 K": {"pure": 8.42, "with_defects": 5.37}, "with boundaries that limit free paths to 1000 nm, at 300 K": {"pure": 11.4, "with_defects": 6.83}}, "below_which_half_of_the_heat_is_carried_by_relaxation_times_at_300_K": {"frequency_THz": {"pure": 2.3}, "free_path_nm": {"pure": 41}}, "mean_scattering_rates_of_phonons_at_300_K_per_ns": {"1.5 THz": {"by_the_defects": 85, "by_their_mass_alone": 0.015, "by_their_bonds_alone": 62, "in_the_pure_crystal": 40}, "2 THz": {"by_the_defects": 150, "by_their_mass_alone": 0.061, "by_their_bonds_alone": 170, "in_the_pure_crystal": 61}, "3 THz": {"by_the_defects": 120, "by_their_mass_alone": 0.58, "by_their_bonds_alone": 120, "in_the_pure_crystal": 120}, "4 THz": {"by_the_defects": 110, "by_their_mass_alone": 1.4, "by_their_bonds_alone": 110, "in_the_pure_crystal": 180}, "6 THz": {"by_the_defects": 140, "by_their_mass_alone": 1.6, "by_their_bonds_alone": 140, "in_the_pure_crystal": 330}, "8 THz": {"by_the_defects": 160, "by_their_mass_alone": 0.41, "by_their_bonds_alone": 160, "in_the_pure_crystal": 670}}}, "lowest_resonance": {"frequency_THz": 1.7}, "the_guest's_neighbours": [{"to": "1 O", "distance_Å": 1.99, "stretching_constant_eV_per_Å2": 15.9}, {"to": "1 O", "distance_Å": 2.01, "stretching_constant_eV_per_Å2": 15.2}, {"to": "1 O", "distance_Å": 2.63, "stretching_constant_eV_per_Å2": 0.4}, {"to": "1 O", "distance_Å": 2.67, "stretching_constant_eV_per_Å2": 1.9}, {"to": "1 O", "distance_Å": 3.09, "stretching_constant_eV_per_Å2": 0.2}, {"to": "1 O", "distance_Å": 3.23, "stretching_constant_eV_per_Å2": -0.3}, {"to": "1 O", "distance_Å": 3.5, "stretching_constant_eV_per_Å2": -0.2}], "Hf's_neighbours_in_the_pure_crystal": [{"to": "1 O", "distance_Å": 2.03, "stretching_constant_eV_per_Å2": 7.6}, {"to": "1 O", "distance_Å": 2.04, "stretching_constant_eV_per_Å2": 6.7}, {"to": "2 O", "distance_Å": 2.13, "stretching_constant_eV_per_Å2": 4.0}, {"to": "1 O", "distance_Å": 2.15, "stretching_constant_eV_per_Å2": 3.6}, {"to": "1 O", "distance_Å": 2.22, "stretching_constant_eV_per_Å2": 0.2}, {"to": "1 O", "distance_Å": 2.24, "stretching_constant_eV_per_Å2": 1.1}], "principal_stiffnesses_against_moving_that_atom_alone_eV_per_Å2": {"Au": [4.8, 8.0, 33.4], "Hf in the pure crystal": [23.6, 24.7, 25.1]}}, "HSE06": {"mean_conductivity_at_300_K_without_free_carriers_W_per_m_K": {"pure": 13.0, "1e17 per cm³": 13.0, "1e18 per cm³": 12.9, "1e19 per cm³": 12.0, "1e20 per cm³": 8.28, "1e21 per cm³": 3.82}, "defects_per_cm3_that_lower_it_by": {"a tenth": 1.3e+19, "half": 2.2e+20}, "with_1e20_defects_per_cm3": {"fall_at_300_K_percent": 37, "added_thermal_resistivity_at_300_K_m_K_per_kW": 44, "conductivity_at_300_K_with_part_of_the_scattering_W_per_m_K": {"the change of mass alone": 13.0, "the change of the bonds alone": 8.33}, "other_conductivities_W_per_m_K": {"along a, at 300 K": {"pure": 13.2, "with_defects": 8.38}, "along b, at 300 K": {"pure": 14.6, "with_defects": 9.11}, "across a and b, at 300 K": {"pure": 11.4, "with_defects": 7.34}, "at 200 K": {"pure": 21.7, "with_defects": 11.1}, "at 400 K": {"pure": 9.49, "with_defects": 6.73}, "at 600 K": {"pure": 6.31, "with_defects": 5.02}, "with boundaries that limit free paths to 20 nm, at 300 K": {"pure": 5.4, "with_defects": 4.06}, "with boundaries that limit free paths to 100 nm, at 300 K": {"pure": 8.4, "with_defects": 5.41}, "with boundaries that limit free paths to 1000 nm, at 300 K": {"pure": 11.3, "with_defects": 6.91}}, "below_which_half_of_the_heat_is_carried_by_relaxation_times_at_300_K": {"frequency_THz": {"pure": 2.3}, "free_path_nm": {"pure": 41}}, "mean_scattering_rates_of_phonons_at_300_K_per_ns": {"1.5 THz": {"by_the_defects": 72, "by_their_mass_alone": 0.015, "by_their_bonds_alone": 51, "in_the_pure_crystal": 40}, "2 THz": {"by_the_defects": 150, "by_their_mass_alone": 0.059, "by_their_bonds_alone": 170, "in_the_pure_crystal": 61}, "3 THz": {"by_the_defects": 120, "by_their_mass_alone": 0.57, "by_their_bonds_alone": 120, "in_the_pure_crystal": 120}, "4 THz": {"by_the_defects": 110, "by_their_mass_alone": 1.4, "by_their_bonds_alone": 110, "in_the_pure_crystal": 190}, "6 THz": {"by_the_defects": 140, "by_their_mass_alone": 1.6, "by_their_bonds_alone": 140, "in_the_pure_crystal": 330}, "8 THz": {"by_the_defects": 160, "by_their_mass_alone": 0.52, "by_their_bonds_alone": 160, "in_the_pure_crystal": 670}}}, "lowest_resonance": {"frequency_THz": 1.7}, "the_guest's_neighbours": [{"to": "1 O", "distance_Å": 1.98, "stretching_constant_eV_per_Å2": 16.8}, {"to": "1 O", "distance_Å": 2.0, "stretching_constant_eV_per_Å2": 15.5}, {"to": "1 O", "distance_Å": 2.6, "stretching_constant_eV_per_Å2": 0.4}, {"to": "1 O", "distance_Å": 2.66, "stretching_constant_eV_per_Å2": 1.9}, {"to": "1 O", "distance_Å": 3.09, "stretching_constant_eV_per_Å2": 0.3}, {"to": "1 O", "distance_Å": 3.22, "stretching_constant_eV_per_Å2": -0.3}, {"to": "1 O", "distance_Å": 3.49, "stretching_constant_eV_per_Å2": -0.2}], "Hf's_neighbours_in_the_pure_crystal": [{"to": "1 O", "distance_Å": 2.03, "stretching_constant_eV_per_Å2": 7.2}, {"to": "1 O", "distance_Å": 2.04, "stretching_constant_eV_per_Å2": 6.5}, {"to": "2 O", "distance_Å": 2.12, "stretching_constant_eV_per_Å2": 4.0}, {"to": "1 O", "distance_Å": 2.15, "stretching_constant_eV_per_Å2": 3.6}, {"to": "1 O", "distance_Å": 2.22, "stretching_constant_eV_per_Å2": -0.2}, {"to": "1 O", "distance_Å": 2.23, "stretching_constant_eV_per_Å2": 1.0}], "principal_stiffnesses_against_moving_that_atom_alone_eV_per_Å2": {"Au": [4.5, 7.4, 34.0], "Hf in the pure crystal": [24.0, 25.2, 25.5]}}, "PBEsol": {"mean_conductivity_at_300_K_without_free_carriers_W_per_m_K": {"pure": 13.2, "1e17 per cm³": 13.2, "1e18 per cm³": 13.1, "1e19 per cm³": 12.0, "1e20 per cm³": 8.08, "1e21 per cm³": 3.64}, "defects_per_cm3_that_lower_it_by": {"a tenth": 1.2e+19, "half": 1.9e+20}, "with_1e20_defects_per_cm3": {"fall_at_300_K_percent": 39, "added_thermal_resistivity_at_300_K_m_K_per_kW": 48, "conductivity_at_300_K_with_part_of_the_scattering_W_per_m_K": {"the change of mass alone": 13.2, "the change of the bonds alone": 8.13}, "other_conductivities_W_per_m_K": {"along a, at 300 K": {"pure": 13.0, "with_defects": 7.98}, "along b, at 300 K": {"pure": 15.4, "with_defects": 9.26}, "across a and b, at 300 K": {"pure": 11.3, "with_defects": 6.99}, "at 200 K": {"pure": 22.2, "with_defects": 10.8}, "at 400 K": {"pure": 9.56, "with_defects": 6.57}, "at 600 K": {"pure": 6.33, "with_defects": 4.92}, "with boundaries that limit free paths to 20 nm, at 300 K": {"pure": 5.37, "with_defects": 3.97}, "with boundaries that limit free paths to 100 nm, at 300 K": {"pure": 8.44, "with_defects": 5.28}, "with boundaries that limit free paths to 1000 nm, at 300 K": {"pure": 11.4, "with_defects": 6.68}}, "below_which_half_of_the_heat_is_carried_by_relaxation_times_at_300_K": {"frequency_THz": {"pure": 2.3}, "free_path_nm": {"pure": 42}}, "mean_scattering_rates_of_phonons_at_300_K_per_ns": {"1.5 THz": {"by_the_defects": 180, "by_their_mass_alone": 0.016, "by_their_bonds_alone": 140, "in_the_pure_crystal": 40}, "2 THz": {"by_the_defects": 130, "by_their_mass_alone": 0.064, "by_their_bonds_alone": 140, "in_the_pure_crystal": 60}, "3 THz": {"by_the_defects": 120, "by_their_mass_alone": 0.58, "by_their_bonds_alone": 120, "in_the_pure_crystal": 120}, "4 THz": {"by_the_defects": 110, "by_their_mass_alone": 1.4, "by_their_bonds_alone": 110, "in_the_pure_crystal": 180}, "6 THz": {"by_the_defects": 140, "by_their_mass_alone": 1.6, "by_their_bonds_alone": 140, "in_the_pure_crystal": 320}, "8 THz": {"by_the_defects": 160, "by_their_mass_alone": 0.27, "by_their_bonds_alone": 160, "in_the_pure_crystal": 670}}}, "lowest_resonance": {"frequency_THz": 1.5}, "the_guest's_neighbours": [{"to": "2 O", "distance_Å": 1.99, "stretching_constant_eV_per_Å2": 15.9}, {"to": "1 O", "distance_Å": 2.59, "stretching_constant_eV_per_Å2": 0.3}, {"to": "1 O", "distance_Å": 2.67, "stretching_constant_eV_per_Å2": 1.7}, {"to": "1 O", "distance_Å": 3.1, "stretching_constant_eV_per_Å2": 0.2}, {"to": "1 O", "distance_Å": 3.22, "stretching_constant_eV_per_Å2": -0.3}, {"to": "1 O", "distance_Å": 3.52, "stretching_constant_eV_per_Å2": -0.2}], "Hf's_neighbours_in_the_pure_crystal": [{"to": "1 O", "distance_Å": 2.03, "stretching_constant_eV_per_Å2": 7.2}, {"to": "1 O", "distance_Å": 2.04, "stretching_constant_eV_per_Å2": 6.7}, {"to": "2 O", "distance_Å": 2.13, "stretching_constant_eV_per_Å2": 4.1}, {"to": "1 O", "distance_Å": 2.15, "stretching_constant_eV_per_Å2": 3.5}, {"to": "1 O", "distance_Å": 2.22, "stretching_constant_eV_per_Å2": 0.3}, {"to": "1 O", "distance_Å": 2.22, "stretching_constant_eV_per_Å2": 1.7}], "principal_stiffnesses_against_moving_that_atom_alone_eV_per_Å2": {"Au": [4.5, 7.5, 33.7], "Hf in the pure crystal": [23.0, 24.4, 24.5]}}}, "agreement": "At 300 K, 1e20 of these defects per cm³ lower the mean conductivity by 37% in r²SCAN, 37% in HSE06 and 39% in PBEsol. So the methods agree closely on the added resistivity, whose largest value is 1.09 times the smallest. Beside that of the Hf that it replaces, the guest's mean stiffness is 37% lower in r²SCAN, 38% lower in HSE06 and 36% lower in PBEsol. In every method the change of the bonds alone scatters more than that of mass. The lowest resonance is at 1.7 THz in r²SCAN, 1.7 THz in HSE06 and 1.5 THz in PBEsol.", "structure": {"host": {"cell_in_Å": {"r²SCAN": {"a": 5.09, "b": 5.158, "c": 5.266, "β": 99.473}, "HSE06": {"a": 5.091, "b": 5.147, "c": 5.263, "β": 99.523}, "PBEsol": {"a": 5.075, "b": 5.156, "c": 5.243, "β": 99.625}}, "sites_in_r²SCAN": [["Hf", "4e", 0.2237, 0.0417, 0.2922], ["O", "4e", 0.0523, 0.7422, 0.5209], ["O", "4e", 0.4295, 0.1655, 0.6568]], "starting_structure": "a measured one from the Crystallography Open Database"}, "the_guest's_place_in_r²SCAN_as_fractions_of_the_cell": [0.437, 0.01, 0.23], "nearby_atoms_in_r²SCAN_in_Å_from_the_guest_with_x_along_a_and_y_in_the_plane_of_a_and_b": [["Au", 0.0, 0.0, 0.0], ["O", -0.07, 1.96, -0.37], ["O", 0.37, -1.68, 1.03], ["O", -1.84, -1.43, -1.22], ["O", -0.41, 0.78, 2.52], ["Hf", 1.2, -0.32, 2.51], ["O", 1.03, -1.85, -2.05], ["O", 2.39, 1.31, 1.31], ["Hf", 1.74, -2.5, -0.14], ["O", -2.38, 1.32, -1.46], ["O", 0.45, 0.8, -2.98], ["O", -2.37, -1.51, 1.59], ["Hf", 1.75, 2.77, -0.13], ["O", 2.81, 1.21, -1.29], ["Hf", -0.74, 2.32, -2.29], ["Hf", 2.15, -0.28, -2.69]]}, "notes": {"on all the methods": ["These values are for this defect alone, spread at random, with no clusters or precipitates. The higher concentrations may be far more than the crystal can dissolve.", "A charged defect comes with free carriers or with other defects that balance its charge, and their own scattering is left out, as is any heat that carriers conduct. For a shallow dopant, the free carriers can scatter more than the dopant does.", "The charge's pull on the ions is included only within the supercell. In 16 tests in r²SCAN, carrying it on to 11 Å by Coulomb's law typically raised the added resistivity by about 10% (from −4 to +21%), so it's probably a little low here, unless other charges screen that pull. The rates at the lowest frequencies typically rose by half, and at most nearly threefold, while some others fell. In 56 more tests it moved the lowest resonance by over 10% in about a tenth, and at most by a factor of two.", "In r²SCAN the guest has moved 1.2 Å off the site of the Hf that it replaces, so it isn't a plain substitution, and is more like an interstitial beside a vacancy.", "Spin–orbit coupling is left out.", "In r²SCAN, the added resistivity at 1e20 per cm³ changes by 0.94% without the finest mesh of wavevectors, by relaxation times, and by 1.3% if the second neighbours' own force constants come from the strain alone.", "One of the pure crystal's shear moduli can be found from its long waves in two ways, which elasticity requires to agree. As speeds of sound, they differ by 9% in r²SCAN, probably from errors in the supercell's most distant force constants. ", "The fit of r²SCAN's third-order constants leaves 9.4% of the cubic forces unexplained, against 3 to 6% in most of our crystals, so the pure crystal's scattering is less sure.", "The pure crystal's own force constants and scattering rates were calculated once beforehand, in 731 core-hours, which the runs below leave out.", "VASP prints its BRMIX warning once in a charged cell's first, rough run, since that starts from neutral atoms' density. That one is harmless."]}, "run_times": ["r²SCAN relaxation in VASP (72 atoms): 650 s on 16 vCPUs (AMD EPYC).", "r²SCAN force constants in VASP, 4 runs (72 atoms): 1,776 to 2,138 s each on 16 vCPUs (AMD EPYC, Intel Xeon).", "the change in the force constants, and the supercell's stability, 4 runs: 1 to 2 s each on 4 vCPUs (AMD EPYC).", "r²SCAN relaxation in VASP (144 atoms): 1,255 s on 32 vCPUs (AMD EPYC).", "r²SCAN force constants in VASP, 6 runs (144 atoms): 951 to 4,027 s each on 32 vCPUs (AMD EPYC, Intel Xeon).", "the T-matrix, and the Boltzmann equation in phono3py, 3 runs: 174 to 223 s each on 16 vCPUs (AMD EPYC, Intel Xeon).", "the scattering's phase shifts, for any resonances, 3 runs: 60 to 75 s each on 16 vCPUs (Intel Xeon).", "HSE06 relaxation in VASP (72 atoms): 1,416 s on 16 vCPUs (AMD EPYC).", "HSE06 force constants in VASP, 11 runs (72 atoms): 1,652 to 2,610 s each on 16 vCPUs (AMD EPYC, Intel Xeon).", "PBEsol relaxation in VASP (72 atoms): 183 s on 16 vCPUs (AMD EPYC).", "PBEsol force constants in VASP (72 atoms): 2,799 s on 16 vCPUs (AMD EPYC)."]}